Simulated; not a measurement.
{"formula": "RbAg3Cd(CN)6", "space_group": "P312", "property": "Pockels effect", "method": {"name": "r²SCAN perturbation theory for χ⁽²⁾, the Raman tensors, the Born charges and the vibrations at Γ, in a clamped cell at 0 K and at low optical frequency", "program": "The DFT code, with our own scripts for combining those by Veithen, Gonze and Ghosez's formula", "known_error": "In our tests on ten bulk crystals with gaps over 1.5 eV in r²SCAN, a main entry was typically 16% from the measured one and 0.6 to 1.3 times it, but three or four times off against films of AlN and GaN, and other entries were rougher."}, "notes": ["r is in Voigt's notation, with x along a and z along c. Symmetry gives the entries that aren't listed, and all change sign in the inverted crystal.", "Each largest value is over all polarisations of the light and directions of the field. The field's sense, which isn't given, is the one that makes r positive, and its parts' signs follow that.", "A field E changes the refractive index n by −n³rE/2.", "The CN groups are held in one orientation here. In a real crystal such groups often turn or are disordered, which can average their share of the effect away.", "A direction in square brackets is a lattice vector's.", "The remaining notes are on the crystal's structure and ground state.", "The gap in r²SCAN is typically 20 to 30% too narrow, by our tests."], "values": {"largest_r_pm_per_V": 0.43, "largest_n3r_pm_per_V": 1.96, "largest_n3r_over_the_permittivity_along_the_field_pm_per_V": 0.41, "of_the_largest_r": {"light_polarised": "at θ = 77° from z and φ = 60° from x", "field": "along [1 −1 0]", "electrons_part_pm_per_V": -0.07, "ions_part_pm_per_V": 0.5, "clamped_permittivity_along_the_field": 4.76, "vibrations_that_give_most": [{"frequency_cm-1": 112, "part_pm_per_V": 0.27, "kinetic_energy": "46% on N, 26% on Ag and 17% on C"}, {"frequency_cm-1": 176, "part_pm_per_V": 0.1, "kinetic_energy": "57% on N, 17% on C, 13% on Cd and 13% on Ag"}]}, "r_pm_per_V": {"r22": -0.41, "r41": 0.1}, "electrons_parts_pm_per_V": {"r22": 0.07, "r41": 0.0}, "ions_parts_pm_per_V": {"r22": -0.48, "r41": 0.1}, "refractive_indices_for_light_polarised": {"across c": 1.656, "along c": 1.707}}, "structure": {"cell": {"a": 7.054, "c": 8.305}, "sites": [["Rb", "1a", 0, 0, 0], ["Ag", "3k", 0.8179, 0.1821, 0.5], ["Cd", "1c", "1/3", "2/3", 0], ["C", "6l", 0.3496, 0.0219, 0.7085], ["N", "6l", 0.0708, 0.4073, 0.8271]], "relaxed_in": "r²SCAN", "starting_structure": "a calculated one from the Materials Project"}, "ground_state": {"method": "r²SCAN", "program": "dft", "energy_above_hull_meV_per_atom": 313, "magnetic_order": "none"}, "notes_on_the_results": {"notes": ["The electrons' response keeps r²SCAN's own gap, which is about 2.9 eV on its k-mesh, though a mesh can miss the band edges. The cell is clamped, as above its acoustic resonances, so the part that a piezoelectric strain adds is left out.", "The product n³r is largest for about the same light and field as r.", "The ratio of n³r to the clamped permittivity along the field is largest for about the same light and field as r."]}, "run_times": {"this_property": ["r²SCAN DFPT Raman tensors and χ⁽²⁾ with their ground state (17 atoms, 48 k-points, 100-point k-mesh for the density and further k-points of its own for the field's response): 4.2 min on 16 vCPUs (Intel Xeon).", "r²SCAN DFPT Γ-point phonons, permittivity and Born charges with their ground state (17 atoms, 4×4×4 k-mesh, further k-points of its own for the field's response): 64 s on 16 vCPUs (Intel Xeon).", "Together these used 84 vCPU-minutes."]}}